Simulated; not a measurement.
{"formula": "KCuHfTeSe2", "space_group": "P2_1/m", "property": "plasma frequency and Fermi velocity", "method": {"name": "r²SCAN+rVV10", "program": "The DFT code and BoltzTraP2 26.3.1", "known_error": "In our tests on 28 metals, its plasma frequencies missed the measured ones by 13% in the median and were mostly too high, most of all in the magnets Fe and FeSn, at 1.7 and 2.6 times the measured."}, "notes": ["BoltzTraP2 interpolated the bands from 504 irreducible k-points. The sums over the Fermi surface are at 300 K, without spin–orbit coupling. The plasma frequency is Drude's, unscreened. All electrons are taken to have one mean free path λ, which isn't calculated. Correlations that make electrons heavier are left out.", "The remaining notes are on the crystal's structure and ground state.", "r²SCAN+rVV10 puts Cu's and Ag's filled d levels too high, so such a compound's gap is typically 0.6 to 1.1 eV too narrow, and can close."], "caution": "Some of these results are doubtful; see the notes after them.", "values": {"plasma_frequency_eV": 0.5, "rms_fermi_velocity_1e5_m_per_s": 1.86, "resistivity_times_mean_free_path_1e-16_ohm_m2": 397, "lowest_plasma_frequency_eV": 0.2, "highest_plasma_frequency_eV": 0.78, "resistivity_times_mean_free_path_along_best_axis_1e-16_ohm_m2": 180, "resistivity_times_mean_free_path_along_worst_axis_1e-16_ohm_m2": null}, "structure": {"cell": {"a": 8.564, "b": 3.932, "c": 9.783, "beta": 110.73}, "sites": [["K", "2e", 0.2842, 0.25, 0.2647], ["Cu", "2e", 0.4185, 0.25, 0.9048], ["Hf", "2e", 0.8166, 0.25, 0.3391], ["Te", "2e", 0.7492, 0.25, 0.037], ["Se", "2e", 0.3884, 0.25, 0.6463], ["Se", "2e", 0.9554, 0.25, 0.6365]], "relaxed_in": "r²SCAN+rVV10", "starting_structure": "a calculated one from the Open Quantum Materials Database"}, "ground_state": {"method": "r²SCAN+rVV10", "program": "dft", "energy_above_hull_meV_per_atom": 0, "magnetic_order": "none"}, "notes_on_the_results": {"notes": ["The plasma frequency is 0.78 eV along b, 0.34 at 16° from the normal to the bc plane and 0.20 at 16° from c, with a root mean square of 0.50. On their own k-mesh, these sums have 0.072 states per eV and atom at the Fermi level.", "The resistivity times λ is 180 × 10⁻¹⁶ Ω m² along b, 687 at 14° from the normal to the bc plane and 1900 at 14° from c, with a harmonic mean of 397. A product of over 999 isn't given as a value, since it is only rough, and the k-mesh's noise can make it far too low.", "A plasma frequency under 0.2 eV may be mostly the k-mesh's noise.", "In this method it has few carriers, whose number rests on a slight overlap of the bands, so these figures are only rough."]}, "run_times": {"this_property": ["r²SCAN+rVV10 single point with band energies, 5 runs (12 atoms, 144 k-points): from 23 s (bands at 504 k-points) to 55 s (bands at 320 k-points) on 16 vCPUs, summing to 2.8 min.", "BoltzTraP2, band interpolation and Boltzmann transport, 3 runs (12 atoms, 3 bands): from 2 s (72 irreducible k-points) to 5 s (504 irreducible k-points) on 4 vCPUs (Intel Xeon), summing to 9 s.", "Together these used 45 vCPU-minutes."]}}